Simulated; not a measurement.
{"formula": "MnPdTiSe4", "space_group": "Cm", "property": "band gap", "method": {"name": "HSE06, without phonons or spin–orbit coupling", "program": "dft", "known_error": "In our tests HSE06 left no gap in two magnets that are measured to have one of about 1 eV or more."}, "notes": ["The calculation keeps the crystal's symmetry, so it could miss a gap that needs orbitals or charges to order, or atoms to pair.", "Spin–orbit coupling, which is left out, can open a gap in a partly filled 4d or 5d shell.", "The remaining notes are on the crystal's structure and ground state.", "Without a U, r²SCAN can turn an insulating sulfide or selenide with moments into a metal, as r²SCAN did GaV₄S₈ in our tests, though most such metals had no gap in HSE06 either.", "r²SCAN can give a metal moments that are too large, or that the real one lacks, and can choose the wrong order."], "structure": {"cell": {"a": 13.586, "b": 3.652, "c": 6.368, "beta": 116.58}, "sites": [["Mn", "2a", 0, 0, 0], ["Pd", "2a", 0.249, 0, 0.2982], ["Ti", "2a", 0.7408, 0, 0.6876], ["Se", "2a", 0.1069, 0, 0.4636], ["Se", "2a", 0.3529, 0, 0.0149], ["Se", "2a", 0.628, 0, 0.9711], ["Se", "2a", 0.882, 0, 0.5544]], "relaxed_in": "r²SCAN", "starting_structure": "a calculated one from the Open Quantum Materials Database"}, "values": {"band_gap_eV": 0.0}, "ground_state": {"method": "r²SCAN", "program": "dft", "energy_above_hull_meV_per_atom": 88, "band_gap_eV": 0.0, "magnetic_order": "ferrimagnetic"}, "notes_on_the_results": {"notes": ["It isn't counted as a half-metal in HSE06: the minority spin has a gap of 0.30 eV, but the Fermi level lies at or beyond its lower edge."]}, "run_times": {"this_property": ["HSE06 single point with band energies, 2 runs (7 atoms, 135 k-points, bands at 14 k-points, spin-polarised): 9.7 to 16 min each on 16 vCPUs (AMD EPYC).", "PBEsol+U single point, 4 runs (7 atoms, 16 k-points, spin-polarised): 9 to 12 s each on 4 vCPUs (AMD EPYC), summing to 41 s.", "PBEsol+U search for the lowest filling of the orbitals (7 atoms, 16 k-points, spin-polarised, light settings): 28 s on 4 vCPUs (AMD EPYC).", "PBEsol+U single point (7 atoms, 16 k-points, spin-polarised): 15 s on 4 vCPUs (AMD EPYC).", "Together these used 6.9 vCPU-hours."]}}